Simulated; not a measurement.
{"formula": "C8H10Ag2N6O4S", "space_group": "C2/c", "property": "electric field gradients and quadrupole couplings", "method": {"name": "r²SCAN+rVV10", "program": "dft", "known_error": "In our tests on 74 crystals, 83 quadrupole couplings of various elements lay typically 10% from the measured ones, and within 25% four times in five, though small ones can be far off."}, "notes": ["The gradients are for atoms at rest. Vzz is the tensor's principal value of largest size. A coupling is the size of eQVzz/h, for the isotope's tabulated quadrupole moment Q (Stone, IAEA, INDC(NDS)-0833, 2021). A site's number counts its element's sites in the structure's order.", "Our tests had no ²H, and no ¹⁴N in a molecule. Where water or a CH₃, NH₃ or NH₄ group turns, a measured coupling is an average, and can be far smaller.", "The remaining notes are on the crystal's structure and ground state.", "r²SCAN+rVV10 puts Cu's and Ag's filled d levels too high, so such a compound's gap is typically 0.6 to 1.1 eV too narrow, and can close."], "structure": {"cell": {"a": 13.582, "b": 8.248, "c": 11.159, "beta": 108.29}, "sites": [["Ag", "8f", 0.2429, 0.1961, 0.2944], ["C", "8f", 0.0682, 0.2938, 0.9642], ["C", "8f", 0.1124, 0.4128, 0.0523], ["C", "8f", 0.1132, 0.2692, 0.8705], ["C", "8f", 0.2292, 0.4751, 0.9492], ["O", "8f", 0.0432, 0.0399, 0.1704], ["O", "8f", 0.0833, 0.249, 0.3324], ["N", "8f", 0.1917, 0.4964, 0.5452], ["N", "8f", 0.1921, 0.0705, 0.5613], ["N", "8f", 0.1932, 0.3581, 0.8619], ["H", "8f", 0.0058, 0.2181, 0.9722], ["H", "8f", 0.084, 0.436, 0.1315], ["H", "8f", 0.087, 0.1732, 0.8012], ["H", "8f", 0.1446, 0.0178, 0.6055], ["H", "8f", 0.1529, 0.1324, 0.4807], ["S", "4e", 0, 0.1432, 0.25]], "relaxed_in": "r²SCAN+rVV10", "starting_structure": "a measured one from the Crystallography Open Database"}, "values": {"sites": {"Ag": {"Vzz_1e21_V_per_m2": -10.3, "asymmetry": 0.73}, "C1": {"Vzz_1e21_V_per_m2": 2.41, "asymmetry": 0.09}, "C2": {"Vzz_1e21_V_per_m2": 4.03, "asymmetry": 0.61}, "C3": {"Vzz_1e21_V_per_m2": 4.05, "asymmetry": 0.72}, "C4": {"Vzz_1e21_V_per_m2": 2.33, "asymmetry": 0.12}, "O1": {"Vzz_1e21_V_per_m2": 13.4, "asymmetry": 0.06, "isotope": "17O", "quadrupole_coupling_size_MHz": 8.32, "highest_NQR_line_MHz": 2.5}, "O2": {"Vzz_1e21_V_per_m2": 13.3, "asymmetry": 0.12, "isotope": "17O", "quadrupole_coupling_size_MHz": 8.24, "highest_NQR_line_MHz": 2.46}, "N1": {"Vzz_1e21_V_per_m2": -6.6, "asymmetry": 0.21, "Vzz_axis": "at 55° to its shortest bond (to C)", "isotope": "14N", "quadrupole_coupling_size_MHz": 3.26, "highest_NQR_line_MHz": 2.61}, "N2": {"Vzz_1e21_V_per_m2": -5.7, "asymmetry": 0.62, "Vzz_axis": "at 74° to the line to its nearest atom, an H", "isotope": "14N", "quadrupole_coupling_size_MHz": 2.82, "highest_NQR_line_MHz": 2.55}, "N3": {"Vzz_1e21_V_per_m2": -5.55, "asymmetry": 0.32, "Vzz_axis": "at 55° to its shortest bond (to C)", "isotope": "14N", "quadrupole_coupling_size_MHz": 2.74, "highest_NQR_line_MHz": 2.28}, "H1": {"Vzz_1e21_V_per_m2": 2.94, "asymmetry": 0.06, "isotope": "2H", "quadrupole_coupling_size_MHz": 0.203, "highest_NQR_line_MHz": 0.155}, "H2": {"Vzz_1e21_V_per_m2": 2.71, "asymmetry": 0.05, "isotope": "2H", "quadrupole_coupling_size_MHz": 0.187, "highest_NQR_line_MHz": 0.143}, "H3": {"Vzz_1e21_V_per_m2": 2.6, "asymmetry": 0.05, "isotope": "2H", "quadrupole_coupling_size_MHz": 0.18, "highest_NQR_line_MHz": 0.137}, "H4": {"Vzz_1e21_V_per_m2": 2.96, "asymmetry": 0.17, "isotope": "2H", "quadrupole_coupling_size_MHz": 0.204, "highest_NQR_line_MHz": 0.162}, "H5": {"Vzz_1e21_V_per_m2": 2.93, "asymmetry": 0.16, "isotope": "2H", "quadrupole_coupling_size_MHz": 0.203, "highest_NQR_line_MHz": 0.16}, "S": {"Vzz_1e21_V_per_m2": -0.4, "asymmetry": 0.36, "isotope": "33S", "quadrupole_coupling_size_MHz": 0.664, "highest_NQR_line_MHz": 0.339}}}, "ground_state": {"method": "r²SCAN+rVV10", "program": "dft", "energy_above_hull_meV_per_atom": 191, "magnetic_order": "none"}, "notes_on_the_results": {"notes": ["By Löwdin's projections, N1's p orbital along the axis of Vzz holds 1.58 electrons, and the two across it 1.20 each on average; N2's p orbital along the axis of Vzz holds 1.65 electrons, and the two across it 1.29 each on average; N3's p orbital along the axis of Vzz holds 1.55 electrons, and the two across it 1.22 each on average. These counts move charge from anions to cations, so they compare only between sites with like neighbours, and to about 0.03 electron. In our tests such counts followed large changes of a gradient, but not always those of about 10%."]}, "run_times": {"this_property": ["r²SCAN+rVV10 single point with electric field gradients (62 atoms, 75 k-points): 28 s on 16 vCPUs (Intel Xeon).", "r²SCAN+rVV10 single point (62 atoms, 75 k-points): 46 s on 16 vCPUs (Intel Xeon).", "Together these used 20 vCPU-minutes."]}}